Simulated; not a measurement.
{"formula": "Mn3CoNi12", "space_group": "P4/mmm", "property": "plasma frequency and Fermi velocity", "method": {"name": "r²SCAN", "program": "The DFT code and BoltzTraP2 26.3.1", "known_error": "In our tests on 28 metals, its plasma frequencies missed the measured ones by 13% in the median and were mostly too high, most of all in the magnets Fe and FeSn, at 1.7 and 2.6 times the measured."}, "notes": ["BoltzTraP2 interpolated the bands from 14440 irreducible k-points. The sums over the Fermi surface are at 300 K, without spin–orbit coupling. The plasma frequency is Drude's, unscreened. All electrons are taken to have one mean free path λ, which isn't calculated. Correlations that make electrons heavier are left out.", "These are the figures of the magnetic order that is given, and can change much with that order.", "The remaining notes are on the crystal's structure and ground state.", "r²SCAN puts the magnetic metals Cr, Fe and Co too low in energy beside many of their compounds, so one that has been made can seem unstable, most of all where that element is among its competing phases.", "r²SCAN can give a metal moments that are too large, or that the real one lacks, and can choose the wrong order."], "structure": {"cell": {"a": 3.534, "c": 14.146}, "sites": [["Mn", "1a", 0, 0, 0], ["Mn", "2g", 0, 0, 0.2509], ["Co", "1b", 0, 0, 0.5], ["Ni", "1c", 0.5, 0.5, 0], ["Ni", "1d", 0.5, 0.5, 0.5], ["Ni", "2h", 0.5, 0.5, 0.2531], ["Ni", "4i", 0, 0.5, 0.126], ["Ni", "4i", 0, 0.5, 0.3797]], "relaxed_in": "r²SCAN", "starting_structure": "a calculated one from the Alexandria database"}, "values": {"plasma_frequency_eV": 5.24, "rms_fermi_velocity_1e5_m_per_s": 4.25, "resistivity_times_mean_free_path_1e-16_ohm_m2": 10.5, "lowest_plasma_frequency_eV": 4.87, "highest_plasma_frequency_eV": 5.42, "resistivity_times_mean_free_path_along_best_axis_1e-16_ohm_m2": 9.18, "resistivity_times_mean_free_path_along_worst_axis_1e-16_ohm_m2": 14.5, "spin_polarisation_of_current_percent": 70}, "ground_state": {"method": "r²SCAN", "program": "dft", "energy_above_hull_meV_per_atom": 2, "magnetic_order": "ferromagnetic"}, "notes_on_the_results": {"notes": ["The plasma frequency is 5.42 eV in the ab plane and 4.87 along c, with a root mean square of 5.24.", "The resistivity times λ is 9.18 × 10⁻¹⁶ Ω m² in the ab plane and 14.5 along c, with a harmonic mean of 10.5.", "The mean plasma frequency is 4.83 eV for the majority spin and 2.04 eV for the minority spin, which add in squares. In these sums the two spins have 0.15 and 0.49 states per eV and atom, with root-mean-square velocities of 8.07 and 1.89 × 10⁵ m/s. With one relaxation time, the current's spin polarisation is 70%, in favour of the majority spin."]}, "run_times": {"this_property": ["r²SCAN single point with band energies, 108 runs (16 atoms, 1,176 k-points, spin-polarised): from 33 s (bands at 57 k-points) to 4.0 min (bands at 243 k-points) on 16 vCPUs, summing to 2.0 h.", "BoltzTraP2, band interpolation and Boltzmann transport, 5 runs (16 atoms, 29 bands): from 30 s (308 irreducible k-points) to 56 s (1,890 irreducible k-points) on 4 vCPUs (Intel Xeon), summing to 3.4 min.", "BoltzTraP2, band interpolation and Boltzmann transport, 2 runs (16 atoms, 29 bands): 2.5 min (5,103 irreducible k-points) and 22 min (14,440 irreducible k-points) on 32 vCPUs (Intel Xeon).", "Together these used 46 vCPU-hours."]}}